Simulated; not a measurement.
{"formula": "Ti(HPO4)2·H2O", "space_group": "P2_1/c", "property": "orbital make-up of the electronic states", "method": {"name": "r²SCAN+rVV10, with Löwdin's projections of the states", "program": "our DFT code", "known_error": "In our tests on 61 crystals, our DFT code and VASP agreed within 0.05 eV on a centre and 1 point on a share nine times in ten, but another choice of orbitals often changes a share by 10 to 60% of itself, and typically moves a centre by 0.1 eV, or by 0.3 for an early metal's d and 0.7 for a metal's p."}, "notes": ["Our DFT code projects the states on free atoms' orbitals, made orthogonal by Löwdin's method, and our own script averages over energy, so counts and shares are approximate.", "A shell's centre is the mean energy of the middle 80% of its filled states, over all its element's atoms, and its marks are the means around their 10% and 90% points. Its count includes its share of the bonds, so a formally empty shell has one too.", "What a shell has below the lowest energy that is counted, as in the 2s bands of N, O and F, is left out, so its count can be short.", "Energies are from the valence-band top, and states are counted down to −12 eV. A shell may have gaps between its marks, so its centre is a mean and needn't be a level. Weight in a distant band can pull a mark far out, and the centre too.", "The shares of the highest filled and the lowest empty state are means over any states that are degenerate with them. Those within 0.3 eV can differ, since a flatter band nearby can outweigh that state.", "The rest of the states lies in shells that aren't named, such as most elements' outer s, or in no orbital, as between the atoms. Most metals' empty p shells aren't projected on, so their neighbours' counts and shares take in part of that weight.", "The remaining notes are on the crystal's structure and ground state.", "In a wide-gap oxide of Ti, V, Nb, Ta, Mo or W, the gap in r²SCAN+rVV10 is typically 0 to 15% below the measured edge of absorption, by our tests."], "structure": {"cell": {"a": 8.559, "b": 4.951, "c": 15.854, "beta": 110.56}, "sites": [["Ti", "4e", 0.2414, 0.2541, 0.4889], ["H", "4e", 0.1564, 0.0685, 0.737], ["H", "4e", 0.1986, 0.6028, 0.7528], ["H", "4e", 0.3082, 0.7174, 0.3311], ["H", "4e", 0.4218, 0.7378, 0.2283], ["P", "4e", 0.0011, 0.754, 0.3891], ["P", "4e", 0.4698, 0.7411, 0.102], ["O", "4e", 0.0548, 0.0392, 0.9088], ["O", "4e", 0.0944, 0.2403, 0.7155], ["O", "4e", 0.1184, 0.1547, 0.5646], ["O", "4e", 0.1524, 0.5583, 0.9128], ["O", "4e", 0.2615, 0.7285, 0.2658], ["O", "4e", 0.3198, 0.5742, 0.5598], ["O", "4e", 0.375, 0.1555, 0.9144], ["O", "4e", 0.4294, 0.0484, 0.5675], ["O", "4e", 0.4826, 0.2535, 0.7938]], "relaxed_in": "r²SCAN+rVV10", "starting_structure": "a measured one from the Crystallography Open Database"}, "values": {"filled_shells": {"Ti 3d": {"electrons_per_atom": 1.9, "centre_eV": -3.65, "lower_mark_eV": -6.7, "upper_mark_eV": -1.0}, "H 1s": {"electrons_per_atom": 0.4, "centre_eV": -6.77, "lower_mark_eV": -8.5, "upper_mark_eV": -3.7}, "P 3p": {"electrons_per_atom": 1.0, "centre_eV": -5.04, "lower_mark_eV": -6.9, "upper_mark_eV": -2.3}, "O 2p": {"electrons_per_atom": 5.0, "centre_eV": -2.83, "lower_mark_eV": -6.8, "upper_mark_eV": -0.4}}, "shares_within_0.3_eV_of_the_valence_band_top_percent": {"O 2p": 97, "Ti 3d": 1, "the rest": 1}, "shares_within_0.3_eV_of_the_conduction_band_bottom_percent": {"Ti 3d": 82, "O 2p": 12, "P 3p": 2, "the rest": 3}, "shares_of_the_highest_filled_state_percent": {"O 2p": 98, "Ti 3d": 1, "the rest": 1}, "shares_of_the_lowest_empty_state_percent": {"Ti 3d": 84, "O 2p": 8, "P 3p": 3, "the rest": 4}}, "ground_state": {"method": "r²SCAN+rVV10", "program": "our DFT code", "energy_above_hull_meV_per_atom": 0, "magnetic_order": "none"}, "run_times": {"this_property": ["Our DFT code, r²SCAN+rVV10 single point with density of states (64 atoms, 45 k-points, 308-point k-mesh for the density of states): 2.4 min on 16 vCPUs (AMD EPYC)."]}}